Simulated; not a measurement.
{"title": "The residual resistivity of amorphous Zr2Si", "composition, at.%": {"Zr": 66.7, "Si": 33.3}, "the perfect crystal": "Zr2Si (CuAl2 type), I4/mcm (140)", "series": ["The residual resistivity of amorphous Zr–Si", "The residual resistivity of Zr2Si (CuAl2 type) as it loses its order", "The residual resistivity of amorphous silicides"], "method": "The Kubo–Greenwood formula, summed by our own script on the levels and velocities of plane-wave PAW DFT in VASP 6.6.1, in r²SCAN, PBEsol and LDA, all on structures that PBEsol relaxed at 400 eV on 2×2×2 k-points. Each method has one self-consistent run on each cell, on 8 other inequivalent k-points, at 400 eV, with a Gaussian smearing of 0.1 eV and the PBE PAW datasets Si and Zr_sv. The runs have no spin, and no moments were tried. A periodic cell conducts perfectly by itself, so each one's conductivity, as a mean over directions, was summed with an added scattering rate η of 0.1 to 0.5 eV (a Lorentzian's half width), and fitted to 1/(ρ + aη) + cη. The result is the cells' mean ρ, and the extrapolation is our own. The atoms are at rest, so it leaves out phonons, as well as grain boundaries, surfaces, spin–orbit coupling and localisation beyond the cell.", "structures found by": "Three glasses of 141 atoms in a cube were quenched on the learned potential PET-MAD-XS, which has no spin, with every mass set to 40 u. Each random packing was held at 3200 K for 4 ps, cooled to 960 K at a fixed volume, in 20 ps, and then further at zero pressure. The learned potential PET-MAD relaxed its atoms, and PBEsol then relaxed those and its volume. That is a far faster quench than any real one, and a deposited film may be less dense, differently ordered, partly crystalline or of several phases.", "our tests": "We haven't tested the size of the glass's cell, or the speed of its quench.", "lab check": "This method missed its lab check on glasses. r²SCAN (or PBEsol, for one with moments) was off by a factor of 1.5 on average, where our limit for passing is 1.35, against the measured resistivities of 14 amorphous alloys of transition metals with Si, Al or N. It was too low for 12 of them, and sevenfold too low for the richest in Si. It also put two of Ti with Si in the wrong order, among three pairs that differ only in composition. All were of two elements, only one had N, and none had Cu, Ru, Rh, Ir, B, C, O or two transition metals.", "results": {"r²SCAN": {"the residual resistivity, in µΩ·cm": 192, "the same from each cell alone, µΩ·cm": [184, 196, 195], "the same from η of 0.2 to 0.6 eV, µΩ·cm": 191, "states at the Fermi level, per eV and atom": 0.72, "the perfect crystal's states there": 0.43, "energy over the perfect crystal, eV per atom": 0.297}, "PBEsol": {"the residual resistivity, in µΩ·cm": 178, "the same from each cell alone, µΩ·cm": [171, 180, 182], "the same from η of 0.2 to 0.6 eV, µΩ·cm": 177, "states at the Fermi level, per eV and atom": 0.81, "the perfect crystal's states there": 0.51, "energy over the perfect crystal, eV per atom": 0.284}, "LDA": {"the residual resistivity, in µΩ·cm": 175, "the same from each cell alone, µΩ·cm": [168, 178, 179], "the same from η of 0.2 to 0.6 eV, µΩ·cm": 174, "states at the Fermi level, per eV and atom": 0.82, "the perfect crystal's states there": 0.52, "energy over the perfect crystal, eV per atom": 0.281}}, "the methods' range, as % of their mean": 9, "each element's rough share of the states at the Fermi level within the atoms' spheres, in r²SCAN, %": {"Zr": 95, "Si": 5}, "the relaxed cells, in PBEsol": {"density, g/cm³": 5.96, "the perfect crystal's density, g/cm³": 6.17, "swelling over the perfect crystal with as many atoms, % by volume (unsure by 0.5 points or more)": 3.6, "shortest and typical distance from an atom of the first element to the nearest of the second, Å": {"Si–Si": [2.32, 2.72], "Si–Zr": [2.52, 2.66], "Zr–Zr": [2.68, 2.98]}}, "the first cell": {"vectors, Å": [[14.028, 0.0, 0.0], [0.0, 14.028, 0.0], [0.0, 0.0, 14.028]], "atoms, Å": [["Si", 8.66, 6.81, 5.3], ["Si", 13.5, 13.35, 12.25], ["Si", 6.77, 5.87, 12.55], ["Si", 11.02, 10.54, 6.66], ["Si", 8.57, 10.52, 6.96], ["Si", 4.47, 6.68, 5.73], ["Si", 2.33, 7.28, 4.82], ["Si", 4.25, 2.84, 11.15], ["Si", 0.2, 12.49, 7.4], ["Si", 10.14, 12.59, 14.03], ["Si", 12.01, 4.25, 10.98], ["Si", 10.45, 7.47, 12.32], ["Si", 0.65, 10.34, 6.42], ["Si", 9.37, 3.81, 8.06], ["Si", 3.29, 9.86, 11.08], ["Si", 10.87, 5.12, 1.22], ["Si", 7.57, 3.16, 2.92], ["Si", 13.65, 9.18, 12.47], ["Si", 3.03, 6.31, 11.08], ["Si", 3.16, 13.05, 12.88], ["Si", 0.47, 2.11, 9.31], ["Si", 13.52, 7.87, 2.81], ["Si", 12.46, 7.6, 8.67], ["Si", 4.06, 13.91, 4.17], ["Si", 0.03, 2.22, 1.56], ["Si", 7.98, 4.87, 10.35], ["Si", 11.99, 4.59, 4.37], ["Si", 6.47, 12.0, 10.21], ["Si", 9.92, 8.88, 1.72], ["Si", 8.24, 12.17, 11.89], ["Si", 10.67, 0.5, 9.84], ["Si", 4.42, 3.38, 1.62], ["Si", 4.58, 0.92, 9.65], ["Si", 14.02, 11.81, 2.53], ["Si", 4.03, 12.12, 7.52], ["Si", 11.49, 0.21, 7.19], ["Si", 0.72, 2.05, 13.27], ["Si", 6.76, 7.95, 8.82], ["Si", 13.21, 3.97, 6.48], ["Si", 9.06, 0.21, 1.38], ["Si", 7.55, 10.83, 4.57], ["Si", 11.77, 0.42, 4.68], ["Si", 2.15, 5.65, 9.03], ["Si", 7.67, 9.55, 0.73], ["Si", 0.35, 5.95, 13.73], ["Si", 4.32, 5.89, 1.73], ["Si", 7.32, 0.54, 5.65], ["Zr", 12.67, 3.82, 13.64], ["Zr", 4.99, 11.46, 5.11], ["Zr", 6.92, 12.49, 7.48], ["Zr", 9.7, 4.96, 12.55], ["Zr", 5.7, 14.01, 12.15], ["Zr", 1.9, 7.09, 1.89], ["Zr", 7.93, 0.14, 10.05], ["Zr", 0.19, 0.29, 3.49], ["Zr", 11.82, 2.7, 8.57], ["Zr", 2.04, 7.94, 12.91], ["Zr", 4.38, 8.2, 3.39], ["Zr", 6.72, 4.72, 1.0], ["Zr", 4.25, 5.02, 13.1], ["Zr", 10.21, 12.22, 8.48], ["Zr", 7.56, 5.76, 7.64], ["Zr", 6.6, 2.81, 9.02], ["Zr", 12.05, 10.04, 2.72], ["Zr", 3.38, 9.46, 6.23], ["Zr", 9.12, 11.41, 2.33], ["Zr", 6.6, 8.6, 6.08], ["Zr", 11.64, 2.46, 2.67], ["Zr", 10.43, 5.99, 9.71], ["Zr", 10.98, 12.4, 11.45], ["Zr", 10.93, 5.75, 6.61], ["Zr", 3.15, 4.77, 3.83], ["Zr", 3.9, 12.41, 10.32], ["Zr", 4.98, 4.09, 6.57], ["Zr", 9.66, 2.79, 10.67], ["Zr", 6.88, 3.07, 12.23], ["Zr", 11.55, 13.15, 2.42], ["Zr", 6.77, 13.22, 3.41], ["Zr", 5.4, 2.2, 4.0], ["Zr", 4.49, 13.34, 1.21], ["Zr", 13.95, 1.21, 6.62], ["Zr", 0.95, 7.79, 7.3], ["Zr", 7.25, 12.36, 0.36], ["Zr", 9.61, 10.01, 13.07], ["Zr", 1.04, 13.43, 0.5], ["Zr", 8.81, 6.85, 0.48], ["Zr", 4.96, 0.67, 6.87], ["Zr", 13.46, 5.15, 2.18], ["Zr", 8.95, 0.73, 12.72], ["Zr", 9.43, 4.74, 3.57], ["Zr", 6.34, 5.55, 4.07], ["Zr", 2.03, 10.74, 8.73], ["Zr", 12.02, 0.74, 0.09], ["Zr", 1.91, 4.87, 6.49], ["Zr", 3.03, 2.97, 8.67], ["Zr", 2.11, 12.65, 5.6], ["Zr", 2.66, 1.52, 2.46], ["Zr", 9.32, 2.92, 0.75], ["Zr", 12.98, 6.63, 11.54], ["Zr", 1.34, 4.12, 11.5], ["Zr", 0.36, 3.18, 4.14], ["Zr", 4.04, 7.43, 8.36], ["Zr", 2.75, 11.89, 2.79], ["Zr", 12.95, 10.32, 8.5], ["Zr", 5.11, 7.89, 11.32], ["Zr", 9.76, 8.3, 7.79], ["Zr", 3.6, 10.55, 13.91], ["Zr", 1.95, 0.75, 11.18], ["Zr", 12.58, 8.64, 5.67], ["Zr", 12.21, 7.69, 0.35], ["Zr", 1.1, 11.31, 11.72], ["Zr", 9.59, 12.68, 5.44], ["Zr", 11.03, 7.01, 3.37], ["Zr", 9.76, 9.37, 4.7], ["Zr", 8.13, 7.63, 11.08], ["Zr", 1.93, 4.15, 0.83], ["Zr", 9.1, 1.24, 3.82], ["Zr", 5.3, 5.19, 10.01], ["Zr", 3.49, 1.84, 13.55], ["Zr", 7.76, 3.34, 5.8], ["Zr", 1.07, 8.16, 10.17], ["Zr", 13.98, 6.22, 4.92], ["Zr", 13.25, 13.58, 9.48], ["Zr", 5.64, 7.8, 0.35], ["Zr", 12.51, 11.33, 13.93], ["Zr", 0.77, 9.77, 0.91], ["Zr", 6.2, 10.38, 12.37], ["Zr", 5.25, 10.1, 8.87], ["Zr", 7.56, 8.09, 3.05], ["Zr", 2.2, 0.01, 8.34], ["Zr", 1.19, 9.63, 4.0], ["Zr", 13.64, 5.05, 8.87], ["Zr", 11.49, 9.33, 10.81], ["Zr", 12.78, 11.96, 5.21], ["Zr", 2.71, 1.99, 5.54], ["Zr", 12.66, 1.73, 11.39], ["Zr", 5.76, 10.59, 2.26], ["Zr", 6.54, 1.49, 0.96], ["Zr", 8.44, 10.28, 9.83], ["Zr", 8.96, 1.12, 7.65], ["Zr", 10.89, 2.64, 5.81]]}, "run_times": ["melting and quenching, on the learned potential PET-MAD-XS, 3 runs (141 atoms): 1,052 to 1,084 s each on 4 vCPUs (AMD EPYC).", "relaxations with the learned potential PET-MAD, and not DFT, 4 runs (141 to 210 atoms): 20 to 58 s each on 4 vCPUs (AMD EPYC).", "PBEsol relaxation, in VASP, 8 runs (141 to 210 atoms): 441 to 5,449 s each on 32 vCPUs (AMD EPYC).", "r²SCAN single point with optical matrix elements, in VASP, 6 runs (141 to 210 atoms): 2,217 to 8,784 s each on 32 vCPUs (AMD EPYC).", "PBEsol single point with optical matrix elements, in VASP, 6 runs (141 to 210 atoms): 1,535 to 4,001 s each on 32 vCPUs (AMD EPYC).", "LDA single point with optical matrix elements, in VASP, 6 runs (141 to 210 atoms): 1,019 to 4,463 s each on 32 vCPUs (AMD EPYC)."]}